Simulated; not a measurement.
{"formula": "NaBiMgCl6", "space_group": "P-31c", "property": "refractive index and optical absorption", "method": {"name": "r²SCAN+rVV10 by independent particles, moved to HSE06's gap, without excitons, local fields, phonons or spin–orbit coupling", "program": "dft", "known_error": "In our tests on 54 crystals with direct gaps over 1.2 eV, it missed the refractive index measured below the gap by 3% on average, while Abbe numbers were about a quarter too high, and absorption near the edge was often only half the measured."}, "notes": ["If p, d or f levels of Bi form a band edge, spin–orbit coupling mixes them, which can shrink the spread between polarisations.", "The onsets share the error of HSE06's gap. In our tests on 56 compounds of Tl, Pb or Bi, HSE06 without spin–orbit coupling missed the measured gap by 0.5 eV on average, and was usually too wide.", "Coordinates of k are in the reciprocal axes of the conventional cell.", "The remaining notes are on the crystal's structure and ground state.", "Without spin–orbit coupling, the gap in r²SCAN+rVV10 of a compound of Pb, Bi or Po can be far wider than the real one, as it is in PbTe and Bi₂Te₃.", "With spin–orbit coupling a gap in r²SCAN+rVV10 is usually too narrow, so it needn't be nearer the real one than the gap without."], "caution": "Some of these results are doubtful; see the notes after them.", "values": {"refractive_index_at_long_wavelengths": 1.88, "electronic_permittivity": 3.55, "refractive_index_at_589_nm": 1.94, "refractive_index_at_589_nm_by_polarisation": {"across c": 1.96, "along c": 1.89}, "birefringence_at_long_wavelengths": 0.056, "birefringence_at_589_nm": 0.062, "abbe_number": 24, "onset_of_direct_absorption_at_1_per_μm_eV": 5.01, "onset_above_band_gap_eV": 0.16, "onset_of_direct_absorption_at_10_per_μm_eV": 5.03, "direct_absorption_at_589_nm_per_μm": 0, "efficiency_of_an_ideal_solar_cell_0.5_μm_thick_by_direct_absorption_percent": 0.0}, "structure": {"cell": {"a": 6.669, "c": 11.983}, "sites": [["Na", "2b", 0, 0, 0], ["Bi", "2c", "1/3", "2/3", 0.25], ["Mg", "2d", "2/3", "1/3", 0.25], ["Cl", "12i", 0.0247, 0.3635, 0.6285]], "relaxed_in": "r²SCAN+rVV10", "starting_structure": "a calculated one from the Alexandria database"}, "ground_state": {"method": "r²SCAN+rVV10", "program": "dft", "energy_above_hull_meV_per_atom": 1, "magnetic_order": "none"}, "notes_on_the_results": {"notes": ["Every transition is moved up by 0.56 eV, which makes the least direct gap 5.01 eV, as in HSE06. The band gap in HSE06 is 4.85 eV, and without phonons nothing is absorbed between the two.", "The transition across r²SCAN+rVV10's least direct gap, at a point near k = (0.06, 0, 0.33), is allowed: its Kane energy 2|p|²/m is 1.08 eV, as a mean over polarisations (0.00 across c and 3.2 along c). That is summed over the 2 transitions within about 0.03 eV of the lowest.", "Some polarisation reaches 1 per μm at 5.01 eV, and at 5.11 eV all of them do, a spread of 0.10 eV. By axis, it is first reached at 5.11 eV across c and 5.01 eV along c.", "Up to 12 eV, the mean ε₂, smoothed by 0.1 eV, has peaks of 7.3 at 5.6 eV, 6.8 at 6.5 eV and 4.9 at 11.0 eV.", "Spin–orbit coupling, which is left out, narrows the least direct gap by 1.04 eV, and may move the onsets by as much."]}, "run_times": {"this_property": ["HSE06 single point with band energies (18 atoms, 18 k-points, bands at 4 k-points): 65 s on 16 vCPUs (Intel Xeon).", "r²SCAN+rVV10 single point with independent-particle optics (18 atoms, 48 k-points, 160 bands, k·p interpolation between the k-points): 2.0 min on 4 vCPUs (Intel Xeon).", "r²SCAN+rVV10 single point with independent-particle optics (18 atoms, 48 k-points, 1 k-point for the optics, 42 empty bands): 73 s on 4 vCPUs (Intel Xeon).", "Together these used 30 vCPU-minutes."]}}